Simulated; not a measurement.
{"material": "amorphous Ga₅₉Sn₄₁ oxide", "family": "amorphous oxide semiconductors", "design": {"base": "Ga", "second": "Sn", "second_percent": 41, "third": null, "third_percent": 0, "fourth": null, "fourth_percent": 0}, "nominal_atomic_percent": {"Ga": 21.81, "O": 63.03, "Sn": 15.16}, "method": "One cell of this glass, which learned potentials quenched from the melt and DFT then relaxed. One cell's values scatter about the glass's. Springs kept the hot anions from pairing. So fast a quench leaves more disorder than a real glass has, and the composition may really crystallise or unmix. VASP then calculated the cells in r²SCAN+rVV10 at one k-point, without spin. A cell counts as relaxed if no force is over 0.15 eV/Å. A learned potential proposes how the ions follow a strain or a field, and directions in which it slides are pinned. That can leave one cell's modulus a fifth too high. The moduli are Voigt's averages, an upper bound. Neighbours are counted within 1.32 times the cation's usual distance to its three nearest anions, and their means are over the cations. The mean bond length averages each kind of bond's median. The formation energy is from the elements' crystals and molecules, whose runs had their own cutoff and k-meshes, with no correction. The electrons' responses are plain r²SCAN's. ε∞ is from our DFT code, by perturbation theory on a 3×3×3 mesh, with the cells as VASP had relaxed them. The ions' part of κ is VASP's, with Born charges from a finite field at one k-point. The spectrum is VASP's, of independent electrons on a 3×3×3 mesh, with the empty bands raised by HSE06's shift. Tauc's line is fitted where α is 30,000 to 200,000 per cm, and no gap is given where it ends well below the cells' lowest transitions. The index is at 633 nm, from our DFT code's ε∞, with that spectrum's dispersion.", "check_against_measurements": {"summary": "Against measurements on dense films and bulk glasses of oxides and oxynitrides, this method's mean error, and its root-mean-square error in a change, were: density 1% low and 5% (45 cases); Young's modulus 18% low and 21% (29 cases); index 1% high and 3% (34 cases); dielectric constant κ 3% low and 37% (76 cases); Tauc gap 13% low and 23% (31 cases, and 1 with no value). Over amorphous materials of all sorts, they were 1% high and 2% for 50 bond lengths, and 1% high and 13% for 53 coordination numbers. No formation energy or thermal conductivity was compared. Those cases had ε∞ from VASP's finite field at one k-point, so the index and κ with our DFT code's ε∞ haven't been compared with measurements.", "properties": {"density": {"bar": "met", "least_change_taken_as_resolved": "12%"}, "Young's modulus": {"bar": "missed, with an error in a change of 21% (23% among films), against a bar of 11% and 64% for predicting no change", "least_change_taken_as_resolved": "26%"}, "refractive index": {"bar": "missed, with an error in a change of 4.1% among films, against a bar of 3.5% and 19% for predicting no change", "least_change_taken_as_resolved": "7%"}, "dielectric constant κ": {"bar": "missed, with an error in a change of 37% (45% among films), against a bar of 15% and 90% for predicting no change", "least_change_taken_as_resolved": "57%"}, "mean bond length": {"bar": "missed, with an error in a change of 2.7% among films, against a bar of 2% and 22% for predicting no change", "least_change_taken_as_resolved": "4%"}, "mean coordination number": {"bar": "missed, with an error in a change of 13% (15% among films), against a bar of 10% and 69% for predicting no change", "least_change_taken_as_resolved": "17%"}}}, "atoms_in_the_cell": {"Ga": 22, "O": 65, "Sn": 16}, "density_g_per_cm3": 6.021, "youngs_modulus_gpa": 144.008, "mean_coordination": 5.237, "mean_bond_length_angstrom": 1.987, "formation_energy_ev_per_atom": -1.886, "static_dielectric_constant": 12.77, "refractive_index": 2.044, "bulk_modulus_gpa": 120.78, "shear_modulus_gpa": 55.333, "electronic_dielectric_constant": 4.016, "hse06_gap_between_levels_at_gamma_ev": 2.789, "failures": [], "structure_from_the_learned_potential": {"cubic_cell_side_angstrom": 10.728, "positions_angstrom": {"Ga": [[9.206, 8.204, 0.509], [3.427, 1.796, 10.023], [0.22, 2.179, 0.129], [4.375, 8.931, 10.289], [7.085, 1.225, 6.605], [3.59, 4.284, 1.942], [6.879, 0.494, 3.259], [6.597, 5.901, 7.075], [9.229, 6.795, 8.186], [2.685, 7.434, 7.102], [10.485, 8.025, 3.283], [6.156, 3.433, 4.849], [4.416, 1.028, 4.984], [10.031, 5.838, 5.659], [9.034, 2.699, 8.365], [6.573, 6.653, 10.204], [10.266, 1.825, 5.995], [6.546, 8.633, 2.1], [4.367, 10.487, 1.797], [10.065, 10.366, 8.888], [8.056, 3.06, 1.852], [5.833, 3.277, 10.703]], "O": [[4.035, 5.374, 3.423], [6.134, 5.283, 5.291], [2.695, 0.286, 5.354], [10.694, 0.541, 1.305], [2.185, 3.639, 2.992], [10.028, 3.218, 1.502], [0.348, 5.605, 1.609], [8.712, 4.283, 9.212], [7.375, 6.783, 8.619], [0.067, 0.181, 6.991], [6.646, 1.59, 4.755], [1.654, 8.711, 6.192], [2.561, 8.386, 0.062], [4.369, 2.914, 1.059], [8.141, 4.957, 1.199], [1.147, 10.099, 9.256], [0.094, 5.916, 7.394], [9.664, 8.671, 7.865], [3.325, 6.316, 5.762], [7.345, 7.819, 0.618], [4.963, 0.545, 3.299], [5.79, 7.551, 6.432], [7.55, 9.536, 3.316], [6.344, 0.024, 1.234], [0.111, 2.994, 7.37], [8.438, 6.013, 6.602], [1.917, 1.592, 0.28], [5.671, 5.093, 10.698], [8.609, 2.379, 6.557], [3.024, 1.377, 8.131], [1.612, 7.506, 3.254], [3.101, 3.731, 9.23], [9.949, 1.475, 9.502], [2.565, 10.223, 2.38], [4.282, 2.927, 4.838], [3.625, 8.983, 7.833], [5.177, 2.175, 9.367], [0.899, 5.042, 4.846], [6.14, 2.954, 6.76], [5.194, 0.416, 6.593], [0.25, 8.571, 1.176], [0.33, 9.73, 3.835], [7.661, 1.18, 8.489], [9.315, 4.987, 4.038], [9.788, 6.846, 10.039], [6.932, 3.911, 3.137], [6.327, 7.034, 3.15], [9.08, 7.351, 2.348], [8.854, 9.834, 10.28], [4.214, 8.689, 4.38], [2.37, 6.237, 8.505], [5.89, 9.724, 9.275], [4.902, 7.306, 9.643], [7.492, 9.957, 6.565], [2.677, 3.775, 6.706], [5.109, 5.029, 7.976], [4.817, 8.69, 1.446], [9.863, 7.683, 5.035], [8.364, 1.429, 2.617], [9.251, 0.363, 4.981], [7.373, 2.382, 0.282], [0.621, 3.975, 10.013], [3.044, 5.629, 0.736], [3.73, 10.7, 0.001], [0.072, 2.306, 4.2]], "Sn": [[3.941, 5.57, 9.589], [1.603, 10.212, 0.552], [7.831, 5.803, 3.003], [2.338, 9.288, 4.22], [4.384, 3.06, 7.634], [2.137, 10.468, 7.357], [10.112, 0.673, 3.183], [7.177, 0.355, 10.201], [9.785, 4.97, 0.036], [5.671, 9.327, 7.302], [1.296, 4.398, 8.114], [4.942, 6.861, 4.632], [1.738, 7.061, 1.279], [9.389, 9.396, 6.023], [0.246, 4.13, 3.142], [2.862, 4.481, 4.849]]}}, "structure_relaxed_by_dft": {"cubic_cell_side_angstrom": 10.725, "positions_angstrom": {"Ga": [[9.205, 8.203, 0.508], [3.431, 1.805, 10.041], [0.214, 2.181, 0.136], [4.368, 8.925, 10.274], [7.087, 1.227, 6.6], [3.602, 4.281, 1.941], [6.874, 0.497, 3.255], [6.599, 5.887, 7.083], [9.235, 6.79, 8.177], [2.668, 7.428, 7.111], [10.48, 8.017, 3.276], [6.163, 3.433, 4.851], [4.402, 1.031, 4.988], [10.036, 5.826, 5.655], [9.037, 2.715, 8.347], [6.578, 6.643, 10.205], [10.26, 1.834, 5.983], [6.546, 8.638, 2.094], [4.356, 10.486, 1.795], [10.053, 10.374, 8.874], [8.056, 3.065, 1.846], [5.848, 3.268, 10.696]], "O": [[4.034, 5.387, 3.423], [6.134, 5.285, 5.289], [2.682, 0.286, 5.366], [10.677, 0.534, 1.307], [2.192, 3.636, 2.992], [10.024, 3.227, 1.5], [0.361, 5.603, 1.614], [8.71, 4.301, 9.205], [7.375, 6.8, 8.613], [0.063, 0.189, 6.995], [6.648, 1.59, 4.753], [1.641, 8.71, 6.199], [2.551, 8.383, 0.054], [4.371, 2.893, 1.054], [8.129, 4.97, 1.186], [1.141, 10.096, 9.257], [0.116, 5.926, 7.39], [9.652, 8.67, 7.857], [3.326, 6.315, 5.767], [7.342, 7.832, 0.607], [4.953, 0.535, 3.309], [5.787, 7.548, 6.433], [7.575, 9.537, 3.312], [6.337, 0.024, 1.236], [0.117, 3.005, 7.358], [8.439, 5.974, 6.599], [1.912, 1.593, 0.297], [5.666, 5.086, 10.714], [8.6, 2.412, 6.532], [3.017, 1.377, 8.14], [1.622, 7.5, 3.262], [3.106, 3.722, 9.243], [9.952, 1.487, 9.491], [2.552, 10.214, 2.385], [4.278, 2.933, 4.836], [3.62, 8.986, 7.844], [5.192, 2.158, 9.362], [0.906, 5.039, 4.843], [6.138, 2.953, 6.764], [5.187, 0.413, 6.597], [0.25, 8.571, 1.19], [0.324, 9.726, 3.847], [7.682, 1.161, 8.469], [9.313, 4.98, 4.022], [9.803, 6.849, 10.035], [6.917, 3.913, 3.126], [6.324, 7.045, 3.159], [9.07, 7.339, 2.344], [8.852, 9.839, 10.28], [4.209, 8.691, 4.388], [2.373, 6.232, 8.519], [5.893, 9.725, 9.277], [4.906, 7.299, 9.624], [7.484, 9.949, 6.553], [2.683, 3.78, 6.71], [5.114, 5.01, 7.985], [4.807, 8.681, 1.44], [9.849, 7.673, 5.031], [8.362, 1.433, 2.616], [9.241, 0.368, 4.982], [7.393, 2.368, 0.265], [0.622, 3.979, 10.009], [3.046, 5.627, 0.736], [3.725, 10.698, 10.721], [0.079, 2.302, 4.181]], "Sn": [[3.945, 5.563, 9.59], [1.594, 10.211, 0.555], [7.82, 5.802, 3.001], [2.332, 9.287, 4.228], [4.382, 3.04, 7.637], [2.13, 10.468, 7.368], [10.099, 0.665, 3.184], [7.179, 0.355, 10.191], [9.785, 4.976, 0.037], [5.673, 9.322, 7.308], [1.302, 4.399, 8.116], [4.944, 6.866, 4.637], [1.744, 7.063, 1.284], [9.38, 9.39, 6.013], [0.254, 4.127, 3.137], [2.867, 4.483, 4.852]]}}, "run_times": ["r²SCAN response to a field in our DFT code, 4 runs (100 to 103 atoms): 27 to 28 s each on one H100."]}